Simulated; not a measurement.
{"series": "Loss of I from WIZ5 as a radical, in the gas", "what_changes": "the ligand Z, which stays", "about": "These values are gathered from the members' own records, and the series may have further members that aren't given here. A pair of members is compared in the methods that have both. The methods disagree on it if two put it in opposite orders, each by more than any stated margin, and it's otherwise too close to tell if one is within that margin. Signs are counted likewise. A percentage is null where the mean size is within the margin. Agreement between methods doesn't show that they're right.", "quantities": [{"quantity": "the reaction's enthalpy at 298 K, in kJ/mol", "methods_and_checks": ["Single points, in Gaussian bases, on PBE0-D3(BJ) structures, with shared vibrational and spin–orbit terms. CCSD(T) is in a triple-zeta basis, with MP2's correction to quadruple zeta. A member may never have been made. The check that follows covers only the members that are marked as within it. On 30 measured transition metals' bond enthalpies (nearly all to F, Cl or methyl, and none of them to Zr or Hf), ωB97M-V is off by a mean of 18 kJ/mol (4.8%), and passes the marks that were set beforehand."], "members": [{"member": "WF5I (Z = F)", "note": "It's within the check. ωB97M-V's reaction energy is 29 kJ/mol below CCSD(T)'s 206 (both electronic), so the main value is unsure.", "ωB97M-V": 137.2, "PBE0-D3(BJ)": 171.9, "r²SCAN-D4": 205.2, "ωB97M(2)": 172.7, "CCSD(T)": 166.6}, {"member": "WCl5I (Z = Cl)", "note": "It's within the check. ωB97M-V's reaction energy is 38 kJ/mol below CCSD(T)'s 103 (both electronic), so the main value is unsure. WCl5 has a degenerate ground state, whose spin–orbit lowering (about 13 kJ/mol to first order) is treated only roughly, and may be missed in part or wholly. Every method shares that error.", "ωB97M-V": 25.3, "PBE0-D3(BJ)": 75.6, "r²SCAN-D4": 96.0, "ωB97M(2)": 71.1, "CCSD(T)": 63.7}, {"member": "WI6 (Z = I)", "note": "It's within the check. ωB97M-V's reaction energy is 44 kJ/mol below CCSD(T)'s 75 (both electronic), so the main value is unsure.", "ωB97M-V": 0.1, "PBE0-D3(BJ)": 62.4, "r²SCAN-D4": 77.4, "ωB97M(2)": 55.9, "CCSD(T)": 44.1}], "agreement": {"margin": 4.0, "all methods": {"on_each_member's_sign": {"agree": 2, "disagree": 0, "too_close_to_tell": 1}, "on_each_pair's_order": {"agree": 3, "disagree": 0}}, "PBE0-D3(BJ) against ωB97M-V": {"on_each_member's_sign": {"agree": 2, "disagree": 0, "too_close_to_tell": 1}, "on_each_pair's_order": {"agree": 3, "disagree": 0}, "mean_difference": 49.1, "mean_absolute_difference_as_percent_of_the_mean_size": 90.6, "mean_absolute_difference_in_changes_between_members_as_percent_of_their_mean_size": 20.1}, "r²SCAN-D4 against ωB97M-V": {"on_each_member's_sign": {"agree": 2, "disagree": 0, "too_close_to_tell": 1}, "on_each_pair's_order": {"agree": 3, "disagree": 0}, "mean_difference": 72.0, "mean_absolute_difference_as_percent_of_the_mean_size": 132.8, "mean_absolute_difference_in_changes_between_members_as_percent_of_their_mean_size": 6.8}, "ωB97M(2) against ωB97M-V": {"on_each_member's_sign": {"agree": 2, "disagree": 0, "too_close_to_tell": 1}, "on_each_pair's_order": {"agree": 3, "disagree": 0}, "mean_difference": 45.7, "mean_absolute_difference_as_percent_of_the_mean_size": 84.3, "mean_absolute_difference_in_changes_between_members_as_percent_of_their_mean_size": 14.8}, "CCSD(T) against ωB97M-V": {"on_each_member's_sign": {"agree": 2, "disagree": 0, "too_close_to_tell": 1}, "on_each_pair's_order": {"agree": 3, "disagree": 0}, "mean_difference": 37.3, "mean_absolute_difference_as_percent_of_the_mean_size": 68.8, "mean_absolute_difference_in_changes_between_members_as_percent_of_their_mean_size": 10.6}}}, {"quantity": "the length of the bond that breaks, in Å", "methods_and_checks": ["Relaxed in PBE0-D3(BJ), in the DFT code. On 33 measured gas-phase bond lengths, PBE0-D3(BJ) is off by a mean of 0.009 Å (0.5%), and passes the marks that were set beforehand."], "members": [{"member": "WF5I (Z = F)", "PBE0-D3(BJ)": 2.632}, {"member": "WCl5I (Z = Cl)", "PBE0-D3(BJ)": 2.664}, {"member": "WI6 (Z = I)", "PBE0-D3(BJ)": 2.679}]}]}